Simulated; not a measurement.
{"formula": "Ag3SbS4", "space_group": "I-42m", "property": "quasiparticle band gap", "method": {"name": "G₀W₀ from r²SCAN with the DFT code's correction for the incomplete basis, without phonons or spin–orbit coupling, but for the values that name the coupling", "program": "The DFT code, with the basis correction from", "known_error": "In our tests on 29 compounds of Ag, G₀W₀ from r²SCAN with the basis correction and the self-energy's diagonal alone missed 16 measured band gaps by 0.2 eV on average (by 7% in the median) and by 0.4 at worst, and was too wide in 4 and too narrow in 12. It lay from 0.27 eV below to 0.70 eV above the 13 measured optical gaps, which excitons can lower, and differed from them by 9% in the median. Spin–orbit coupling was included in those tests."}, "notes": ["For the gap with spin–orbit coupling, each band edge is moved as the coupling moves it in r²SCAN."], "values": {"band_gap_eV": 1.26, "gap_type": "direct", "valence_top_at": "Γ", "conduction_bottom_at": "Γ", "least_direct_gap_eV": 1.26, "numerical_error_eV": 0.26, "quasiparticle_weight_at_valence_top": 0.72, "quasiparticle_weight_at_conduction_bottom": 0.75, "gap_between_the_same_states_in_r²SCAN_eV": 0.5, "gap_between_the_same_states_with_bare_exchange_eV": 6.8, "band_gap_with_spin_orbit_eV": 1.22, "least_direct_gap_with_spin_orbit_eV": 1.22}, "structure": {"cell": {"a": 5.813, "c": 11.484}, "sites": [["Ag", "2a", 0, 0, 0], ["Ag", "4d", 0, 0.5, 0.25], ["Sb", "2b", 0, 0, 0.5], ["S", "8i", 0.2356, 0.2356, 0.3796]], "relaxed_in": "r²SCAN", "starting_structure": "a calculated one from the Open Quantum Materials Database"}, "ground_state": {"method": "r²SCAN", "program": "dft", "energy_above_hull_meV_per_atom": 14, "band_gap_eV": 0.5, "band_gap_with_spin_orbit_eV": 0.46, "magnetic_order": "none"}, "notes_on_the_results": {"notes": ["On 128 k-points, with the screening and the empty bands cut off at 100 eV, G₀W₀'s gap is an unconverged 0.91 eV between the final edge states. Extrapolating the mesh, from 64 and 128 points, changes that by +0.06 eV. The DFT code's own correction for the incomplete basis, taken from two further runs on that finer mesh, one without it and one with it and with the program's own choice of bands and screening cutoff, changes it by +0.28 eV. The numerical error is about ±0.26 eV, mostly from the basis. The basis's share of that error isn't measured for this crystal, but is taken as 40% of the correction, and at least 0.25 eV.", "The compact d levels of Ag converge very slowly with the basis in GW, so where they form a band edge, the gap rests on the DFT code's correction for that basis, and may be off by a few tenths of an eV.", "As is usual, this G₀W₀ takes only the self-energy's diagonal, and linearises the quasiparticle equation. The weights Z are from the runs without the basis correction.", "The DFT code gives the quasiparticle levels and their correction for the basis, and our own scripts extrapolate them in k-points and interpolate them onto a denser mesh of k-points."]}, "run_times": {"this_property": ["G₀W₀@r²SCAN quasiparticle energies with their ground state (8 atoms, 32 k-points, 489 bands, 100 eV screening cutoff): 29 s on 4 vCPUs (AMD EPYC).", "G₀W₀@r²SCAN quasiparticle energies with their ground state, 2 runs (8 atoms, 489 bands, 100 eV screening cutoff): 20 s (4×4×4 k-mesh) and 39 s (128 k-points) on 16 vCPUs (AMD EPYC).", "r²SCAN single point with band energies, 2 runs (8 atoms, 147 k-points): 6 s (bands at 9 k-points) and 11 s (bands at 10 k-points) on 4 vCPUs (AMD EPYC).", "G₀W₀@r²SCAN quasiparticle energies without the basis correction, with their ground state (8 atoms, 128 k-points, 489 bands, 100 eV screening cutoff): 8.4 min on 4 vCPUs (Intel Xeon).", "G₀W₀@r²SCAN quasiparticle energies with the basis correction, with their ground state (8 atoms, 128 k-points, 298 bands, 100 eV screening cutoff): 6.9 min on 4 vCPUs (Intel Xeon).", "r²SCAN+SOC single point with band energies (8 atoms, 75 k-points, with a search for the band edges over many further k-points): 14 s on 16 vCPUs (AMD EPYC).", "Together these used 84 vCPU-minutes."]}}